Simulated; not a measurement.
{"formula": "Y2Mo3O12", "space_group": "Pba2", "property": "lattice thermal conductivity", "of": {"temperature_K": 600}, "method": {"name": "the phonons' Boltzmann equation with three-phonon, four-phonon and isotope scattering, and wave-like tunnelling between branches, on forces from r²SCAN", "program": "The DFT code, phono3py 4.13 and FourPhonon 1.3, with our own scripts for the force constants", "known_error": "In our tests near 300 K, some in PBEsol, crystals that were too anharmonic for this method or had imaginary modes came out at 0.3 to 4 times the measured value."}, "notes": ["An element's sites are numbered in the order in which the structure lists them.", "Wavevectors q are in the reciprocal axes of the conventional cell.", "The remaining notes are on the crystal's structure and ground state.", "A real form can lie above another if it is made at high pressure or temperature. DFT can also misrank two forms, as r²SCAN puts rutile above anatase, and hcp Co above bcc.", "In a wide-gap oxide of Ti, V, Nb, Ta, Mo or W, the gap in r²SCAN is typically 0 to 15% below the measured edge of absorption, by our tests."], "caution": "Some of these results are doubtful; see the notes after them.", "structure": {"cell": {"a": 10.319, "b": 10.353, "c": 10.601}, "sites": [["Y", "4c", 0.0067, 0.1876, 0], ["Y", "4c", 0.1878, 0.5038, 0.4744], ["Mo", "4c", 0.0026, 0.7937, 0.38], ["Mo", "4c", 0.205, 0.5119, 0.0936], ["Mo", "4c", 0.2422, 0.7563, 0.7368], ["O", "4c", 0.0065, 0.3726, 0.4284], ["O", "4c", 0.0224, 0.1951, 0.2166], ["O", "4c", 0.1188, 0.1168, 0.4566], ["O", "4c", 0.1141, 0.3854, 0.0278], ["O", "4c", 0.122, 0.8291, 0.8306], ["O", "4c", 0.1279, 0.9945, 0.0476], ["O", "4c", 0.1446, 0.1807, 0.837], ["O", "4c", 0.1546, 0.665, 0.0419], ["O", "4c", 0.1589, 0.8475, 0.4185], ["O", "4c", 0.1695, 0.6421, 0.6363], ["O", "4c", 0.1823, 0.3746, 0.6427], ["O", "4c", 0.1921, 0.5105, 0.2583]], "relaxed_in": "r²SCAN", "starting_structure": "a measured one from the Crystallography Open Database"}, "values": {"conductivity_W_per_m_K": null}, "ground_state": {"method": "r²SCAN", "program": "dft", "energy_above_hull_meV_per_atom": 7, "magnetic_order": "none"}, "notes_on_the_results": {"notes": ["The conductivity isn't settled, since the calculation gives its phonons a mean width of 15.6% of their frequencies, counting none as over 100%, which is too wide for the method, whose limit is 8%. That width may be the method's error, since the crystal has stiff bonds, with phonons up to 1001 cm⁻¹, and where such bonds swing, as in a molecular ion, this method can overstate four-phonon scattering. Without four-phonon scattering, whose calculated rates are unsure once they are so high, the mean width would be 6.3%. The fitted force constants give no imaginary phonon.", "The solution itself came to 0.84 W/(m K), as a mean over directions. That and the figures below may be far off, and count as no values. In our tests, crystals that were too anharmonic mostly came out at 0.4 to 0.9 times their measured conductivities, but CuI at 4 times. The force constants were fitted to the forces in 70 randomly displaced supercells, with Born charges found by perturbation theory with r²SCAN.", "By direction, the solution came to 0.85 W/(m K) along a, 0.82 along b and 0.87 along c. These values by direction aren't settled, since the mesh of phonons is too coarse for them.", "The heat capacity is 2.26 MJ/(m³ K). In displacements as large as classical thermal motion's, the cubic forces are 20% of the harmonic ones. The strongest bonds set that figure, which says little of a loosely held atom. Over all the modes, most of which carry little heat, the phonons' widths are on average 15.6% of their frequencies, and would be 6.3% without four-phonon scattering. Four-phonon collisions make 49% of the scattering of those that carry the heat.", "Half of the heat is carried by phonons below 31 cm⁻¹, and nine tenths below 341, in a spectrum that reaches 1001 and whose widest gap runs from 416 to 752. Half is carried by free paths of over 4.1 nm, in modes that hold 0.22% of the heat capacity. Half is carried by phonons that are faster than 2.3 km/s, and half by those that live longer than 1.8 ps. These medians follow whichever modes still carry the heat, so more scattering can raise them.", "By frequency, in steps of 100 cm⁻¹ from zero, the shares of the heat are 75, 8, 5, 7, 0, 0, 0 and 1%, with 4% above 800. By branch, counted from the lowest at each wavevector, the first 6 carry 32, 29, 3, 1, 2 and 1%, and the other 198 together 34%.", "These are the 8 modes with the largest shares of the heat on this mesh of 75 wavevectors, each with its number of equivalent wavevectors, its frequency, speed and lifetime, and their joint share: branch 1 at q = (1/5, 0, 0), ×2, 18 cm⁻¹, 2.8 km/s, 13 ps, 11.1%; branch 2 at q = (1/5, 1/5, 0), ×4, 26 cm⁻¹, 2.6 km/s, 7.5 ps, 10.5%; branch 1 at q = (0, 1/5, 0), ×2, 18 cm⁻¹, 2.7 km/s, 9.6 ps, 7.5%; branch 1 at q = (1/5, 1/5, 0), ×4, 24 cm⁻¹, 2.5 km/s, 4.7 ps, 6.0%; branch 2 at q = (1/5, 0, 0), ×2, 19 cm⁻¹, 2.8 km/s, 6.6 ps, 5.5%; branch 2 at q = (0, 1/5, 0), ×2, 19 cm⁻¹, 2.8 km/s, 3.5 ps, 3.0%; branch 2 at q = (0, 0, 1/3), ×2, 28 cm⁻¹, 2.3 km/s, 2.0 ps, 2.2%; branch 2 at q = (1/5, 2/5, 0), ×4, 39 cm⁻¹, 2.3 km/s, 1.9 ps, 1.8%. The modes nearest Γ also stand for the longer waves that the mesh misses, so their shares, and those of the lowest frequencies, depend on the mesh. The four-phonon rates are sampled at random, so the lifetime and share of a mode that is scattered mostly that way can be far off.", "It would be 23% higher without four-phonon scattering, the same with one isotope of each element, and the same by relaxation times. Tunnelling between modes gives 85% of it, or 0.72 W/(m K), which is left out of the shares of the heat above. Our own correction for the longest sound waves, which phono3py's mesh samples poorly, gives 2% of the conductivity. In grains of 100 nm, whose walls scatter every phonon, it is 0.83 W/(m K), or 99% as much. That includes 0.72 W/(m K) of tunnelling, which was calculated again with the walls' scattering added to the modes' widths. Of the heat in those grains, tunnelling aside, half is carried below 35 cm⁻¹ and nine tenths below 350, and the lowest three branches carry 59%. Tunnelling isn't calculated again for the mean values without four-phonon scattering and with one isotope of each element, but is held at 0.72 W/(m K).", "By the fitted force constants, the lowest optical mode at Γ is 41 cm⁻¹, with 72% of its kinetic energy on O (18% on O12 and 14% on O4), 17% on Mo (11% on Mo1) and 11% on Y; and the lowest mode of the waves that double the cell, at q = (0, 0, 1/2), is 35 cm⁻¹, with 45% of its kinetic energy on O, 31% on Mo (19% on Mo1) and 24% on Y (13% on Y2 and 11% on Y1). Under 40 cm⁻¹ the fit can be off by tens of cm⁻¹, and can hide a weak instability. A mode can be low because its atoms are heavy, so these shares needn't show which atom is held most loosely.", "At 600 K its phonons are strongly damped. Heat then also shifts their frequencies, which is left out, and can change the value by a third or more. The widths and the four-phonon share may be too high, and the conductivity too low, since the crystal has stiff bonds, with phonons up to 1001 cm⁻¹, and where such bonds swing, as in a molecular ion, this method can overstate four-phonon scattering.", "A separate calculation of its harmonic spectrum, by frozen waves, found no imaginary mode at its own wavevectors.", "The remaining notes are on the crystal's structure and ground state.", "The crystal lies 7 meV per atom above another structure of this formula, one built by analogy with a form of Sm₂Mo₃O₁₂, in space group C2/c."]}, "run_times": {"this_property": ["Drawing of randomly displaced supercells: 12 s on 4 vCPUs (Intel Xeon).", "r²SCAN single point, 74 runs: from 12 s (204 atoms, 1 k-point) to 5.0 min (340 atoms, 4 k-points) on 16 vCPUs, summing to 82 min.", "r²SCAN DFPT permittivity and Born charges with their ground state (68 atoms, 3×3×3 k-mesh, further k-points of its own for the field's response): 4.9 min on 16 vCPUs (Intel Xeon).", "phono3py and FourPhonon, phonon Boltzmann transport with three-phonon scattering and randomly sampled four-phonon processes, after a fit of force constants to given forces (68 atoms, 75 three-phonon q-points): 28 min on 32 vCPUs (AMD EPYC).", "Together these used 38 vCPU-hours."]}}